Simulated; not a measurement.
{"material": "amorphous Si₅₆Mg₃₅K₉ oxide", "family": "silicate glasses and oxynitrides", "design": {"base": "Si", "second": "Mg", "second_percent": 35, "third": "K", "third_percent": 9, "fourth": null, "fourth_percent": 0, "nitrogen": 0}, "nominal_atomic_percent": {"K": 3.58, "Mg": 13.92, "O": 60.24, "Si": 22.27}, "method": "One cell of this glass, which learned potentials quenched from the melt and DFT then relaxed. One cell's values scatter about the glass's. Springs kept the hot anions from pairing. So fast a quench leaves more disorder than a real glass has, and the composition may really crystallise or unmix. VASP then calculated the cells in r²SCAN+rVV10 at one k-point, without spin. A cell counts as relaxed if no force is over 0.15 eV/Å. A learned potential proposes how the ions follow a strain or a field, and directions in which it slides are pinned. That can leave one cell's modulus a fifth too high. The moduli are Voigt's averages, an upper bound. Neighbours are counted within 1.32 times the cation's usual distance to its three nearest anions, and their means are over the cations. The mean bond length averages each kind of bond's median. The formation energy is from the elements' crystals and molecules, whose runs had their own cutoff and k-meshes, with no correction. The electrons' responses are plain r²SCAN's. The spectrum is of independent electrons on a finer mesh, with the empty bands raised by HSE06's shift. Tauc's line is fitted where α is 30,000 to 200,000 per cm, and no gap is given where it ends well below the cells' lowest transitions. The index is at 633 nm, from ε∞ in a finite field, with that spectrum's dispersion.", "check_against_measurements": {"summary": "Against measurements on dense films and bulk glasses of oxides and oxynitrides, this method's mean error, and its root-mean-square error in a change, were: density 1% low and 5% (45 cases); Young's modulus 18% low and 21% (29 cases); index 1% high and 3% (34 cases); dielectric constant κ 3% low and 37% (76 cases); Tauc gap 13% low and 23% (31 cases, and 1 with no value). Over amorphous materials of all sorts, they were 1% high and 2% for 50 bond lengths, and 1% high and 13% for 53 coordination numbers. No formation energy or thermal conductivity was compared.", "properties": {"density": {"bar": "met", "least_change_taken_as_resolved": "12%"}, "Young's modulus": {"bar": "missed, with an error in a change of 21% (23% among films), against a bar of 11% and 64% for predicting no change", "least_change_taken_as_resolved": "26%"}, "refractive index": {"bar": "missed, with an error in a change of 4.1% among films, against a bar of 3.5% and 19% for predicting no change", "least_change_taken_as_resolved": "7%"}, "dielectric constant κ": {"bar": "missed, with an error in a change of 37% (45% among films), against a bar of 15% and 90% for predicting no change", "least_change_taken_as_resolved": "57%"}, "Tauc gap": {"bar": "missed, with an error in a change of 23%, against a bar of 9% and 39% for predicting no change", "least_change_taken_as_resolved": "26%"}, "mean bond length": {"bar": "missed, with an error in a change of 2.7% among films, against a bar of 2% and 22% for predicting no change", "least_change_taken_as_resolved": "4%"}, "mean coordination number": {"bar": "missed, with an error in a change of 13% (15% among films), against a bar of 10% and 69% for predicting no change", "least_change_taken_as_resolved": "17%"}}}, "atoms_in_the_cell": {"K": 4, "Mg": 14, "O": 60, "Si": 22}, "density_g_per_cm3": 2.52, "youngs_modulus_gpa": 72.517, "mean_coordination": 4.5, "mean_bond_length_angstrom": 1.953, "formation_energy_ev_per_atom": -2.921, "bulk_modulus_gpa": 53.671, "shear_modulus_gpa": 28.442, "failures": [], "structure_from_the_learned_potential": {"cubic_cell_side_angstrom": 11.126, "positions_angstrom": {"K": [[3.618, 4.24, 5.897], [7.438, 3.621, 6.836], [4.946, 8.252, 0.849], [10.586, 4.679, 4.662]], "Mg": [[1.474, 10.581, 7.015], [9.429, 7.869, 2.555], [7.748, 6.323, 1.348], [7.684, 3.848, 0.419], [6.801, 0.492, 7.296], [10.862, 7.945, 5.918], [6.428, 10.443, 4.123], [5.558, 1.066, 0.634], [3.29, 6.102, 3.22], [5.069, 7.961, 5.975], [8.259, 8.795, 6.335], [1.968, 2.035, 8.284], [10.868, 2.699, 10.276], [3.652, 7.411, 8.632]], "O": [[9.356, 1.216, 9.882], [9.223, 9.531, 9.798], [9.338, 7.355, 4.732], [3.096, 4.658, 10.912], [0.191, 3.619, 2.277], [6.168, 0.817, 5.398], [10.692, 10.814, 8.075], [5.684, 0.822, 2.846], [7.253, 9.653, 7.714], [7.769, 10.624, 0.408], [2.915, 6.702, 1.465], [3.051, 9.067, 9.871], [9.869, 9.807, 2.832], [1.207, 8.915, 0.675], [2.014, 6.877, 10.069], [0.478, 8.764, 9.268], [9.756, 0.991, 1.192], [0.868, 11.118, 2.142], [4.446, 2.535, 10.623], [5.912, 1.818, 8.38], [7.466, 7.406, 2.983], [2.735, 7.94, 4.366], [8.19, 10.103, 4.86], [2.712, 2.779, 1.579], [10.02, 0.811, 3.857], [5.856, 4.334, 8.933], [9.706, 5.871, 2.05], [3.551, 3.167, 8.218], [2.489, 0.003, 0.173], [3.104, 9.687, 2.364], [7.33, 1.969, 0.339], [7.579, 5.247, 4.567], [8.567, 8.066, 0.761], [4.853, 9.321, 4.433], [8.631, 1.248, 7.283], [9.767, 8.321, 7.468], [6.881, 6.865, 8.4], [0.706, 5.443, 0.525], [4.873, 10.907, 10.47], [6.902, 7.595, 5.621], [10.987, 2.292, 8.321], [4.808, 6.593, 9.92], [5.07, 5.636, 3.781], [1.662, 2.533, 10.289], [1.501, 2.002, 3.81], [6.704, 8.747, 10.115], [0.986, 6.469, 5.679], [2.262, 4.535, 3.593], [2.664, 0.175, 8.639], [7.202, 5.572, 10.751], [6.953, 4.586, 2.083], [4.972, 8.624, 7.862], [3.885, 1.855, 4.638], [2.529, 10.683, 4.682], [1.81, 1.32, 6.353], [3.563, 6.784, 6.605], [1.754, 8.691, 6.77], [9.711, 3.88, 0.239], [10.811, 9.85, 5.406], [6.051, 3.197, 4.216]], "Si": [[6.157, 5.848, 9.545], [6.338, 4.681, 3.564], [1.612, 8.431, 10.304], [10.595, 4.754, 1.301], [2.242, 5.912, 0.277], [5.459, 1.684, 4.229], [6.434, 8.49, 8.513], [3.32, 9.454, 3.969], [8.08, 9.155, 10.856], [3.391, 10.726, 9.949], [9.861, 1.139, 8.252], [9.697, 10.426, 4.46], [2.237, 7.415, 5.934], [7.776, 6.884, 4.475], [1.728, 3.271, 2.804], [8.511, 0.914, 0.127], [1.934, 10.222, 1.357], [4.937, 2.922, 8.963], [2.93, 3.071, 11.105], [10.251, 9.305, 8.611], [2.418, 1.202, 4.884], [10.435, 0.202, 2.4]]}}, "structure_relaxed_by_dft": {"cubic_cell_side_angstrom": 11.098, "positions_angstrom": {"K": [[3.633, 4.217, 5.883], [7.424, 3.602, 6.798], [4.948, 8.226, 0.87], [10.525, 4.623, 4.682]], "Mg": [[1.483, 10.556, 7.0], [9.426, 7.854, 2.557], [7.756, 6.312, 1.337], [7.649, 3.843, 0.397], [6.791, 0.49, 7.257], [10.835, 7.929, 5.893], [6.421, 10.403, 4.101], [5.542, 1.049, 0.651], [3.268, 6.09, 3.215], [5.051, 7.94, 5.971], [8.235, 8.771, 6.328], [1.966, 2.028, 8.271], [10.842, 2.708, 10.241], [3.619, 7.391, 8.605]], "O": [[9.315, 1.218, 9.841], [9.202, 9.529, 9.769], [9.311, 7.353, 4.712], [3.113, 4.639, 10.912], [0.18, 3.582, 2.264], [6.151, 0.805, 5.372], [10.672, 10.791, 8.047], [5.667, 0.804, 2.816], [7.224, 9.64, 7.699], [7.752, 10.594, 0.422], [2.902, 6.71, 1.463], [3.046, 9.034, 9.865], [9.851, 9.796, 2.833], [1.183, 8.903, 0.68], [2.002, 6.848, 10.039], [0.482, 8.736, 9.241], [9.727, 1.004, 1.181], [0.867, 0.017, 2.137], [4.442, 2.51, 10.599], [5.906, 1.805, 8.352], [7.438, 7.407, 2.961], [2.712, 7.919, 4.357], [8.174, 10.086, 4.866], [2.715, 2.747, 1.592], [9.979, 0.837, 3.854], [5.852, 4.314, 8.92], [9.692, 5.856, 2.062], [3.542, 3.162, 8.205], [2.499, 0.011, 0.172], [3.093, 9.666, 2.361], [7.293, 1.97, 0.331], [7.558, 5.241, 4.545], [8.585, 8.047, 0.76], [4.841, 9.291, 4.422], [8.618, 1.247, 7.229], [9.742, 8.293, 7.448], [6.846, 6.856, 8.359], [0.714, 5.413, 0.53], [4.885, 10.859, 10.444], [6.876, 7.587, 5.604], [10.964, 2.294, 8.297], [4.787, 6.583, 9.893], [5.048, 5.624, 3.764], [1.659, 2.529, 10.27], [1.479, 1.991, 3.814], [6.696, 8.712, 10.102], [0.972, 6.443, 5.664], [2.243, 4.525, 3.585], [2.657, 0.165, 8.618], [7.199, 5.58, 10.711], [6.938, 4.582, 2.062], [4.935, 8.618, 7.85], [3.872, 1.848, 4.61], [2.515, 10.652, 4.687], [1.815, 1.329, 6.354], [3.56, 6.745, 6.587], [1.766, 8.658, 6.776], [9.673, 3.878, 0.227], [10.81, 9.84, 5.395], [6.038, 3.186, 4.19]], "Si": [[6.141, 5.84, 9.513], [6.32, 4.671, 3.543], [1.603, 8.403, 10.288], [10.566, 4.733, 1.301], [2.244, 5.894, 0.279], [5.445, 1.671, 4.202], [6.4, 8.479, 8.501], [3.305, 9.429, 3.965], [8.074, 9.132, 10.835], [3.397, 10.688, 9.922], [9.837, 1.142, 8.216], [9.68, 10.42, 4.463], [2.229, 7.381, 5.926], [7.748, 6.88, 4.453], [1.716, 3.251, 2.801], [8.479, 0.919, 0.119], [1.926, 10.209, 1.353], [4.93, 2.907, 8.946], [2.931, 3.051, 11.091], [10.231, 9.285, 8.586], [2.407, 1.2, 4.881], [10.406, 0.226, 2.398]]}}, "run_times": ["melt and quench on the learned potential PET-MAD-S 1.6 (with VASP's single points, to correct its pressure), 6 runs (97 to 103 atoms): 6,988 to 8,361 s each on 4 vCPUs (AMD EPYC).", "r²SCAN+rVV10 relaxation in VASP, 6 runs (97 to 103 atoms): 203 to 1,307 s each on 16 vCPUs (AMD EPYC, Intel Xeon).", "r²SCAN response to a field in VASP, 4 runs (97 to 103 atoms): 644 to 1,363 s each on 16 vCPUs (AMD EPYC, Intel Xeon).", "r²SCAN response to a field in VASP (again, by damped steps, as the Born charges had missed their sum rule), 2 runs (100 atoms): 1,766 to 3,123 s each on 16 vCPUs (AMD EPYC, Intel Xeon).", "r²SCAN+rVV10 force constants in VASP, 4 runs (97 to 103 atoms): 471 to 812 s each on 16 vCPUs (AMD EPYC, Intel Xeon).", "r²SCAN+rVV10 elastic constants in VASP, 6 runs (97 to 103 atoms): 648 to 3,779 s each on 16 vCPUs (AMD EPYC, Intel Xeon).", "HSE06 levels in VASP, 4 runs (97 to 103 atoms): 81 to 211 s each on 16 vCPUs (AMD EPYC, Intel Xeon).", "r²SCAN optical spectrum in VASP, 4 runs (97 to 103 atoms): 401 to 649 s each on 16 vCPUs (AMD EPYC, Intel Xeon)."]}